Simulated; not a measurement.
{"formula": "CsK2MnCl8", "space_group": "P2/m", "property": "Bader charges", "method": {"name": "r²SCAN+U+rVV10 (U = 1.7 eV on Mn), with Bader's analysis of the density", "program": "our DFT code", "known_error": "In our tests on over 100 crystals, our DFT code's and VASP's mean charges of an element differed by 0.01 e in the median, and by about 0.3 e at most, in perchlorates, where our DFT code's match a calculation with all the electrons."}, "notes": ["Sites are numbered by element in the order of the structure's list, and are given only where an element's atoms differ by 0.05 e or more.", "A Bader charge is not an oxidation state: in a salt it's usually smaller, and in an alloy it also counts how the atoms share the space.", "Our own script averages the atoms' charges, and gives any maximum of the density on a bond between two like atoms of a non-metal or metalloid to those atoms.", "Electrons between the atoms, as in an electride, count as an atom's unless the density has a maximum there.", "The remaining notes are on the crystal's structure and ground state.", "r²SCAN+U+rVV10 can choose the wrong magnetic order, or give one to a crystal that really has none."], "caution": "The crystal's structure or ground state is in some doubt; see the notes after the results.", "structure": {"cell": {"a": 5.597, "b": 6.652, "c": 8.985, "beta": 106.93}, "sites": [["Cs", "1a", 0, 0, 0], ["K", "2n", 0.3468, 0.5, 0.6851], ["Mn", "1c", 0, 0, 0.5], ["Cl", "2m", 0.3442, 0, 0.7152], ["Cl", "2n", 0.2465, 0.5, 0.0027], ["Cl", "4o", 0.1664, 0.2441, 0.3801]], "relaxed_in": "r²SCAN+U+rVV10 (U = 1.7 eV on Mn)", "starting_structure": "a calculated one from the Alexandria database"}, "values": {"mean_charges_e": {"Cs": 0.89, "K": 0.86, "Mn": 1.67, "Cl": -0.53}, "charges_of_unlike_sites_e": {"Cl1": -0.57, "Cl2": -0.43, "Cl3": -0.57}, "mean_basin_volumes_Å3": {"Cs": 37.1, "K": 19.5, "Mn": 8.3, "Cl": 29.2}}, "ground_state": {"method": "r²SCAN+U+rVV10", "program": "our DFT code", "energy_above_hull_meV_per_atom": 57, "magnetic_order": "antiferromagnetic"}, "notes_on_the_results": {"notes": ["The remaining notes are on the crystal's structure and ground state.", "The crystal comes out as a metal with its U, which suits insulators: a U favours moments, and an order of charges or orbitals that would open a gap can be missed."]}, "run_times": {"this_property": ["Our DFT code, r²SCAN+U+rVV10 single point with Bader charges (24 atoms, 75 k-points, spin-polarised): 66 s on 16 vCPUs (Intel Xeon)."]}}